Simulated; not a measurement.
{"series": "The resistance of the (312) twin boundary in C11b conductors", "what_changes": "the conductor, and with it any crystal structure and the boundary's lowest form, such as which element lies on its plane", "about": "These values are gathered from the members' own records, and the series may have further members that aren't given here. A pair of members is compared in the methods that have both. The methods disagree on it if two put it in opposite orders, each by more than any stated margin, and it's otherwise too close to tell if one is within that margin. Signs are counted likewise. A percentage is null where the mean size is within the margin. Agreement between methods doesn't show that they're right.", "quantities": [{"quantity": "the specific resistance at 300 K, in fΩ m²", "methods_and_checks": [{"for": ["MoSi2 (C11b)"], "about": "Landauer transmission from plane-wave DFT, in r²SCAN, PBEsol and LAK (the meta-GGA of Lebeda, Aschebrock and Kümmel), across one flat, ordered boundary that r²SCAN relaxed from potentials' proposals. The resistance leaves out the perfect crystals' ballistic one. We found no usable measurement of the resistance of a boundary or fault in such a compound. On elemental metals' clean boundaries this method missed its lab check, as in earlier studies, since real polycrystals resisted up to several times as much."}, {"for": ["WSi2 (C11b)"], "about": "Landauer transmission from plane-wave DFT, in r²SCAN, PBEsol, LAK (the meta-GGA of Lebeda, Aschebrock and Kümmel) and PBEsol+SOC (with spin–orbit coupling), across one flat, ordered boundary that r²SCAN relaxed from potentials' proposals. The resistance leaves out the perfect crystals' ballistic one. We found no usable measurement of the resistance of a boundary or fault in such a compound. On elemental metals' clean boundaries this method missed its lab check, as in earlier studies, since real polycrystals resisted up to several times as much."}], "members": [{"member": "MoSi2 (C11b)", "note": "In r²SCAN, PBEsol and LAK: a crystal has few channels. ", "r²SCAN": 7.36, "PBEsol": 7.3, "LAK": 7.8}, {"member": "WSi2 (C11b)", "note": "In r²SCAN, PBEsol, LAK and PBEsol+SOC: a crystal has few channels. ", "r²SCAN": 5.41, "PBEsol": 6.11, "LAK": 5.12, "PBEsol+SOC": 7.03}], "agreement": {"margin": 0.02, "all methods": {"on_each_member's_sign": {"agree": 2, "disagree": 0}, "on_each_pair's_order": {"agree": 1, "disagree": 0}}, "PBEsol against r²SCAN": {"on_each_member's_sign": {"agree": 2, "disagree": 0}, "on_each_pair's_order": {"agree": 1, "disagree": 0}, "mean_difference": 0.32, "mean_absolute_difference_as_percent_of_the_mean_size": 6.0, "mean_absolute_difference_in_changes_between_members_as_percent_of_their_mean_size": 39.0}, "LAK against r²SCAN": {"on_each_member's_sign": {"agree": 2, "disagree": 0}, "on_each_pair's_order": {"agree": 1, "disagree": 0}, "mean_difference": 0.075, "mean_absolute_difference_as_percent_of_the_mean_size": 5.7, "mean_absolute_difference_in_changes_between_members_as_percent_of_their_mean_size": 37.4}}}]}